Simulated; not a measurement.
{"series": "on amorphous Si₃N₄ with 4.3 NH₂ and 4.3 NH per nm²: HY replaces a surface NH₂ with Y, releasing NH₃", "what_changes": "the molecule HY", "about": "These values are gathered from the members' own records, and the series may have further members that aren't given here. A pair of members is compared in the methods that have both. The methods disagree on it if two put it in opposite orders, each by more than any stated margin, and it's otherwise too close to tell if one is within that margin. Signs are counted likewise. A percentage is null where the mean size is within the margin. Agreement between methods doesn't show that they're right.", "quantities": [{"quantity": "the barrier from the lowest earlier minimum on the surface to the saddle, in eV", "methods_and_checks": ["Plane-wave PAW DFT on slabs in VASP 6.6.1, with no zero-point terms. A learned potential proposed the structures, r²SCAN+rVV10 converged them, and any other method is a single point on those. This sort of step hasn't been checked against measurements. Where 17 of our saddles' energies from the gas were set against experiments, mostly for small molecules on silicon and metals, r²SCAN+rVV10 was off by 0.38 eV on average (70% of their mean size), and too low in 16. On the same structures the error was 0.30 eV (55%) in rev-vdW-DF2, 0.28 eV (51%) in RPBE. These checks, and any counts of repeated searches, are from calculations in our DFT code, another code. On our DFT code's structures for 81 cases, VASP's barriers and energies differed from that code's by a mean 0.016 eV in r²SCAN+rVV10 (1.4% of their mean size), by 0.009 eV or less in HSE06-D3(BJ) and RPBE (under 1%), and by 0.031 eV in rev-vdW-DF2 (3%). In the 38 quickest of 64 cases that were repeated whole, r²SCAN+rVV10's values differed by a median 0.013 eV (1%). But three of those searches ended with another path or site, and had values up to fourfold, or 1.5 eV, apart. RPBE has no dispersion term, so can put a state that dispersion binds, as it does a large adsorbed molecule, far too high. The methods' agreement is therefore also counted without it."], "members": [{"member": "HCOOH", "note": "It lies at whichever site of one amorphous patch its own search chose, so a difference from another member can be that of their sites.", "r²SCAN+rVV10": 0.94, "HSE06-D3(BJ)": 1.01, "rev-vdW-DF2": 0.92, "RPBE": 0.97}, {"member": "H₂O₂", "note": "It lies at whichever site of one amorphous patch its own search chose, so a difference from another member can be that of their sites.", "r²SCAN+rVV10": 1.14, "HSE06-D3(BJ)": 1.27, "rev-vdW-DF2": 1.04, "RPBE": 1.23}, {"member": "H₂S", "note": "Its own record lists a doubt. It lies at whichever site of one amorphous patch its own search chose, so a difference from another member can be that of their sites.", "r²SCAN+rVV10": 0.97, "HSE06-D3(BJ)": 0.95, "rev-vdW-DF2": 0.86, "RPBE": 0.99}, {"member": "MeOH", "note": "Only a part of the step has a saddle."}, {"member": "N₂H₄", "note": "Its own record lists a doubt. It lies at whichever site of one amorphous patch its own search chose, so a difference from another member can be that of their sites. Its saddle is very loose, or another motion's.", "r²SCAN+rVV10": 1.8, "HSE06-D3(BJ)": 1.82, "rev-vdW-DF2": 1.7, "RPBE": 1.84}, {"member": "aniline", "note": "Its own record lists a doubt. It lies at whichever site of one amorphous patch its own search chose, so a difference from another member can be that of their sites.", "r²SCAN+rVV10": 1.88, "HSE06-D3(BJ)": 1.86, "rev-vdW-DF2": 1.73, "RPBE": 1.89}], "agreement": {"margin": 0.03, "all methods but RPBE": {"on_each_member's_sign": {"agree": 5, "disagree": 0}, "on_each_pair's_order": {"agree": 8, "disagree": 0, "too_close_to_tell": 2}}, "all methods": {"on_each_member's_sign": {"agree": 5, "disagree": 0}, "on_each_pair's_order": {"agree": 8, "disagree": 0, "too_close_to_tell": 2}}, "HSE06-D3(BJ) against r²SCAN+rVV10": {"on_each_member's_sign": {"agree": 5, "disagree": 0}, "on_each_pair's_order": {"agree": 9, "disagree": 0, "too_close_to_tell": 1}, "mean_difference": 0.036, "mean_absolute_difference_as_percent_of_the_mean_size": 3.9, "mean_absolute_difference_in_changes_between_members_as_percent_of_their_mean_size": 14.4}, "rev-vdW-DF2 against r²SCAN+rVV10": {"on_each_member's_sign": {"agree": 5, "disagree": 0}, "on_each_pair's_order": {"agree": 8, "disagree": 0, "too_close_to_tell": 2}, "mean_difference": -0.096, "mean_absolute_difference_as_percent_of_the_mean_size": 7.1, "mean_absolute_difference_in_changes_between_members_as_percent_of_their_mean_size": 10.0}, "RPBE against r²SCAN+rVV10": {"on_each_member's_sign": {"agree": 5, "disagree": 0}, "on_each_pair's_order": {"agree": 9, "disagree": 0, "too_close_to_tell": 1}, "mean_difference": 0.038, "mean_absolute_difference_as_percent_of_the_mean_size": 2.8, "mean_absolute_difference_in_changes_between_members_as_percent_of_their_mean_size": 6.6}}}, {"quantity": "the largest rise on the whole way from the reactants to the products, any desorption included, in eV", "methods_and_checks": ["Plane-wave PAW DFT on slabs in VASP 6.6.1, with no zero-point terms. A learned potential proposed the structures, r²SCAN+rVV10 converged them, and any other method is a single point on those. This sort of step hasn't been checked against measurements. Where 17 of our saddles' energies from the gas were set against experiments, mostly for small molecules on silicon and metals, r²SCAN+rVV10 was off by 0.38 eV on average (70% of their mean size), and too low in 16. On the same structures the error was 0.30 eV (55%) in rev-vdW-DF2, 0.28 eV (51%) in RPBE. These checks, and any counts of repeated searches, are from calculations in our DFT code, another code. On our DFT code's structures for 81 cases, VASP's barriers and energies differed from that code's by a mean 0.016 eV in r²SCAN+rVV10 (1.4% of their mean size), by 0.009 eV or less in HSE06-D3(BJ) and RPBE (under 1%), and by 0.031 eV in rev-vdW-DF2 (3%). In the 38 quickest of 64 cases that were repeated whole, r²SCAN+rVV10's values differed by a median 0.013 eV (1%). But three of those searches ended with another path or site, and had values up to fourfold, or 1.5 eV, apart. RPBE has no dispersion term, so can put a state that dispersion binds, as it does a large adsorbed molecule, far too high. The methods' agreement is therefore also counted without it."], "members": [{"member": "HCOOH", "note": "It lies at whichever site of one amorphous patch its own search chose, so a difference from another member can be that of their sites.", "r²SCAN+rVV10": 0.94, "HSE06-D3(BJ)": 1.01, "rev-vdW-DF2": 0.92, "RPBE": 0.97}, {"member": "H₂O₂", "note": "It lies at whichever site of one amorphous patch its own search chose, so a difference from another member can be that of their sites.", "r²SCAN+rVV10": 1.14, "HSE06-D3(BJ)": 1.27, "rev-vdW-DF2": 1.04, "RPBE": 1.23}, {"member": "H₂S", "note": "Its own record lists a doubt. It lies at whichever site of one amorphous patch its own search chose, so a difference from another member can be that of their sites.", "r²SCAN+rVV10": 0.97, "HSE06-D3(BJ)": 0.95, "rev-vdW-DF2": 0.86, "RPBE": 0.99}, {"member": "MeOH", "note": "Its own record lists a doubt. One of its bonds parts where no saddle was located, so its value may be too low. It lies at whichever site of one amorphous patch its own search chose, so a difference from another member can be that of their sites.", "r²SCAN+rVV10": 1.43, "HSE06-D3(BJ)": 1.53, "rev-vdW-DF2": 1.37, "RPBE": 1.69}, {"member": "N₂H₄", "note": "Its own record lists a doubt. It lies at whichever site of one amorphous patch its own search chose, so a difference from another member can be that of their sites. Its saddle is very loose, or another motion's.", "r²SCAN+rVV10": 1.8, "HSE06-D3(BJ)": 1.82, "rev-vdW-DF2": 1.7, "RPBE": 1.84}, {"member": "aniline", "note": "Its own record lists a doubt. It lies at whichever site of one amorphous patch its own search chose, so a difference from another member can be that of their sites.", "r²SCAN+rVV10": 1.88, "HSE06-D3(BJ)": 1.86, "rev-vdW-DF2": 1.73, "RPBE": 1.99}], "agreement": {"margin": 0.03, "all methods but RPBE": {"on_each_member's_sign": {"agree": 6, "disagree": 0}, "on_each_pair's_order": {"agree": 13, "disagree": 0, "too_close_to_tell": 2}}, "all methods": {"on_each_member's_sign": {"agree": 6, "disagree": 0}, "on_each_pair's_order": {"agree": 13, "disagree": 0, "too_close_to_tell": 2}}, "HSE06-D3(BJ) against r²SCAN+rVV10": {"on_each_member's_sign": {"agree": 6, "disagree": 0}, "on_each_pair's_order": {"agree": 14, "disagree": 0, "too_close_to_tell": 1}, "mean_difference": 0.0467, "mean_absolute_difference_as_percent_of_the_mean_size": 4.4, "mean_absolute_difference_in_changes_between_members_as_percent_of_their_mean_size": 15.5}, "rev-vdW-DF2 against r²SCAN+rVV10": {"on_each_member's_sign": {"agree": 6, "disagree": 0}, "on_each_pair's_order": {"agree": 13, "disagree": 0, "too_close_to_tell": 2}, "mean_difference": -0.09, "mean_absolute_difference_as_percent_of_the_mean_size": 6.6, "mean_absolute_difference_in_changes_between_members_as_percent_of_their_mean_size": 10.7}, "RPBE against r²SCAN+rVV10": {"on_each_member's_sign": {"agree": 6, "disagree": 0}, "on_each_pair's_order": {"agree": 14, "disagree": 0, "too_close_to_tell": 1}, "mean_difference": 0.0917, "mean_absolute_difference_as_percent_of_the_mean_size": 6.7, "mean_absolute_difference_in_changes_between_members_as_percent_of_their_mean_size": 19.9}}}, {"quantity": "the saddle's energy from the gas, in eV", "methods_and_checks": ["Plane-wave PAW DFT on slabs in VASP 6.6.1, with no zero-point terms. A learned potential proposed the structures, r²SCAN+rVV10 converged them, and any other method is a single point on those. This sort of step hasn't been checked against measurements. Where 17 of our saddles' energies from the gas were set against experiments, mostly for small molecules on silicon and metals, r²SCAN+rVV10 was off by 0.38 eV on average (70% of their mean size), and too low in 16. On the same structures the error was 0.30 eV (55%) in rev-vdW-DF2, 0.28 eV (51%) in RPBE. These checks, and any counts of repeated searches, are from calculations in our DFT code, another code. On our DFT code's structures for 81 cases, VASP's barriers and energies differed from that code's by a mean 0.016 eV in r²SCAN+rVV10 (1.4% of their mean size), by 0.009 eV or less in HSE06-D3(BJ) and RPBE (under 1%), and by 0.031 eV in rev-vdW-DF2 (3%). In the 38 quickest of 64 cases that were repeated whole, r²SCAN+rVV10's values differed by a median 0.013 eV (1%). But three of those searches ended with another path or site, and had values up to fourfold, or 1.5 eV, apart. RPBE has no dispersion term, so can put a state that dispersion binds, as it does a large adsorbed molecule, far too high. The methods' agreement is therefore also counted without it."], "members": [{"member": "HCOOH", "note": "It lies at whichever site of one amorphous patch its own search chose, so a difference from another member can be that of their sites.", "r²SCAN+rVV10": -0.07, "HSE06-D3(BJ)": 0.02, "rev-vdW-DF2": -0.02, "RPBE": 0.7}, {"member": "H₂O₂", "note": "It lies at whichever site of one amorphous patch its own search chose, so a difference from another member can be that of their sites.", "r²SCAN+rVV10": 0.08, "HSE06-D3(BJ)": 0.29, "rev-vdW-DF2": 0.04, "RPBE": 0.93}, {"member": "H₂S", "note": "Its own record lists a doubt. It lies at whichever site of one amorphous patch its own search chose, so a difference from another member can be that of their sites.", "r²SCAN+rVV10": 0.43, "HSE06-D3(BJ)": 0.33, "rev-vdW-DF2": 0.35, "RPBE": 0.98}, {"member": "MeOH", "note": "Only a part of the step has a saddle."}, {"member": "N₂H₄", "note": "Its own record lists a doubt. It lies at whichever site of one amorphous patch its own search chose, so a difference from another member can be that of their sites. Its saddle is very loose, or another motion's.", "r²SCAN+rVV10": 0.91, "HSE06-D3(BJ)": 0.98, "rev-vdW-DF2": 0.87, "RPBE": 1.8}, {"member": "aniline", "note": "Its own record lists a doubt. It lies at whichever site of one amorphous patch its own search chose, so a difference from another member can be that of their sites.", "r²SCAN+rVV10": 0.97, "HSE06-D3(BJ)": 0.88, "rev-vdW-DF2": 0.89, "RPBE": 1.99}], "agreement": {"margin": 0.03, "all methods but RPBE": {"on_each_member's_sign": {"agree": 4, "disagree": 0, "too_close_to_tell": 1}, "on_each_pair's_order": {"agree": 9, "disagree": 1}}, "all methods": {"on_each_member's_sign": {"agree": 4, "disagree": 1}, "on_each_pair's_order": {"agree": 9, "disagree": 1}}, "HSE06-D3(BJ) against r²SCAN+rVV10": {"on_each_member's_sign": {"agree": 4, "disagree": 0, "too_close_to_tell": 1}, "on_each_pair's_order": {"agree": 9, "disagree": 1}, "mean_difference": 0.036, "mean_absolute_difference_as_percent_of_the_mean_size": 22.8, "mean_absolute_difference_in_changes_between_members_as_percent_of_their_mean_size": 27.5}, "rev-vdW-DF2 against r²SCAN+rVV10": {"on_each_member's_sign": {"agree": 4, "disagree": 0, "too_close_to_tell": 1}, "on_each_pair's_order": {"agree": 9, "disagree": 0, "too_close_to_tell": 1}, "mean_difference": -0.038, "mean_absolute_difference_as_percent_of_the_mean_size": 11.8, "mean_absolute_difference_in_changes_between_members_as_percent_of_their_mean_size": 10.3}, "RPBE against r²SCAN+rVV10": {"on_each_member's_sign": {"agree": 4, "disagree": 1}, "on_each_pair's_order": {"agree": 10, "disagree": 0}, "mean_difference": 0.816, "mean_absolute_difference_as_percent_of_the_mean_size": 165.9, "mean_absolute_difference_in_changes_between_members_as_percent_of_their_mean_size": 36.4}}}, {"quantity": "the adsorption energy, in eV", "methods_and_checks": ["Plane-wave PAW DFT on slabs in VASP 6.6.1, with no zero-point terms. A learned potential proposed the structures, r²SCAN+rVV10 converged them, and any other method is a single point on those. This sort of step hasn't been checked against measurements. Where 17 of our saddles' energies from the gas were set against experiments, mostly for small molecules on silicon and metals, r²SCAN+rVV10 was off by 0.38 eV on average (70% of their mean size), and too low in 16. On the same structures the error was 0.30 eV (55%) in rev-vdW-DF2, 0.28 eV (51%) in RPBE. These checks, and any counts of repeated searches, are from calculations in our DFT code, another code. On our DFT code's structures for 81 cases, VASP's barriers and energies differed from that code's by a mean 0.016 eV in r²SCAN+rVV10 (1.4% of their mean size), by 0.009 eV or less in HSE06-D3(BJ) and RPBE (under 1%), and by 0.031 eV in rev-vdW-DF2 (3%). In the 38 quickest of 64 cases that were repeated whole, r²SCAN+rVV10's values differed by a median 0.013 eV (1%). But three of those searches ended with another path or site, and had values up to fourfold, or 1.5 eV, apart. RPBE has no dispersion term, so can put a state that dispersion binds, as it does a large adsorbed molecule, far too high. The methods' agreement is therefore also counted without it."], "members": [{"member": "HCOOH", "note": "It lies at whichever site of one amorphous patch its own search chose, so a difference from another member can be that of their sites.", "r²SCAN+rVV10": -1.02, "HSE06-D3(BJ)": -1.0, "rev-vdW-DF2": -0.94, "RPBE": -0.27}, {"member": "H₂O₂", "note": "It lies at whichever site of one amorphous patch its own search chose, so a difference from another member can be that of their sites.", "r²SCAN+rVV10": -1.07, "HSE06-D3(BJ)": -0.99, "rev-vdW-DF2": -1.0, "RPBE": -0.3}, {"member": "H₂S", "note": "Its own record lists a doubt. It lies at whichever site of one amorphous patch its own search chose, so a difference from another member can be that of their sites.", "r²SCAN+rVV10": -0.54, "HSE06-D3(BJ)": -0.61, "rev-vdW-DF2": -0.51, "RPBE": -0.01}, {"member": "MeOH", "note": "Its own record lists a doubt. It lies at whichever site of one amorphous patch its own search chose, so a difference from another member can be that of their sites.", "r²SCAN+rVV10": -0.8, "HSE06-D3(BJ)": -0.77, "rev-vdW-DF2": -0.75, "RPBE": -0.2}, {"member": "N₂H₄", "note": "Its own record lists a doubt. It lies at whichever site of one amorphous patch its own search chose, so a difference from another member can be that of their sites.", "r²SCAN+rVV10": -0.89, "HSE06-D3(BJ)": -0.84, "rev-vdW-DF2": -0.83, "RPBE": -0.04}, {"member": "aniline", "note": "Its own record lists a doubt. It lies at whichever site of one amorphous patch its own search chose, so a difference from another member can be that of their sites.", "r²SCAN+rVV10": -0.91, "HSE06-D3(BJ)": -0.99, "rev-vdW-DF2": -0.84, "RPBE": 0.1}], "agreement": {"margin": 0.03, "all methods but RPBE": {"on_each_member's_sign": {"agree": 6, "disagree": 0}, "on_each_pair's_order": {"agree": 11, "disagree": 0, "too_close_to_tell": 4}}, "all methods": {"on_each_member's_sign": {"agree": 4, "disagree": 1, "too_close_to_tell": 1}, "on_each_pair's_order": {"agree": 7, "disagree": 4, "too_close_to_tell": 4}}, "HSE06-D3(BJ) against r²SCAN+rVV10": {"on_each_member's_sign": {"agree": 6, "disagree": 0}, "on_each_pair's_order": {"agree": 11, "disagree": 0, "too_close_to_tell": 4}, "mean_difference": 0.005, "mean_absolute_difference_as_percent_of_the_mean_size": 6.3, "mean_absolute_difference_in_changes_between_members_as_percent_of_their_mean_size": 35.1}, "rev-vdW-DF2 against r²SCAN+rVV10": {"on_each_member's_sign": {"agree": 6, "disagree": 0}, "on_each_pair's_order": {"agree": 14, "disagree": 0, "too_close_to_tell": 1}, "mean_difference": 0.06, "mean_absolute_difference_as_percent_of_the_mean_size": 6.9, "mean_absolute_difference_in_changes_between_members_as_percent_of_their_mean_size": 9.6}, "RPBE against r²SCAN+rVV10": {"on_each_member's_sign": {"agree": 4, "disagree": 1, "too_close_to_tell": 1}, "on_each_pair's_order": {"agree": 9, "disagree": 3, "too_close_to_tell": 3}, "mean_difference": 0.752, "mean_absolute_difference_as_percent_of_the_mean_size": 86.2, "mean_absolute_difference_in_changes_between_members_as_percent_of_their_mean_size": 95.2}}}, {"quantity": "the reaction energy, in eV", "methods_and_checks": ["Plane-wave PAW DFT on slabs in VASP 6.6.1, with no zero-point terms. A learned potential proposed the structures, r²SCAN+rVV10 converged them, and any other method is a single point on those. This sort of step hasn't been checked against measurements. Where 17 of our saddles' energies from the gas were set against experiments, mostly for small molecules on silicon and metals, r²SCAN+rVV10 was off by 0.38 eV on average (70% of their mean size), and too low in 16. On the same structures the error was 0.30 eV (55%) in rev-vdW-DF2, 0.28 eV (51%) in RPBE. These checks, and any counts of repeated searches, are from calculations in our DFT code, another code. On our DFT code's structures for 81 cases, VASP's barriers and energies differed from that code's by a mean 0.016 eV in r²SCAN+rVV10 (1.4% of their mean size), by 0.009 eV or less in HSE06-D3(BJ) and RPBE (under 1%), and by 0.031 eV in rev-vdW-DF2 (3%). In the 38 quickest of 64 cases that were repeated whole, r²SCAN+rVV10's values differed by a median 0.013 eV (1%). But three of those searches ended with another path or site, and had values up to fourfold, or 1.5 eV, apart. RPBE has no dispersion term, so can put a state that dispersion binds, as it does a large adsorbed molecule, far too high. The methods' agreement is therefore also counted without it."], "members": [{"member": "HCOOH", "note": "It lies at whichever site of one amorphous patch its own search chose, so a difference from another member can be that of their sites.", "r²SCAN+rVV10": -0.73, "HSE06-D3(BJ)": -0.67, "rev-vdW-DF2": -0.67, "RPBE": -0.46}, {"member": "H₂O₂", "note": "It lies at whichever site of one amorphous patch its own search chose, so a difference from another member can be that of their sites.", "r²SCAN+rVV10": -0.77, "HSE06-D3(BJ)": -0.63, "rev-vdW-DF2": -0.74, "RPBE": -0.6}, {"member": "H₂S", "note": "Its own record lists a doubt. It lies at whichever site of one amorphous patch its own search chose, so a difference from another member can be that of their sites.", "r²SCAN+rVV10": -0.18, "HSE06-D3(BJ)": -0.3, "rev-vdW-DF2": -0.22, "RPBE": -0.15}, {"member": "MeOH", "note": "Its own record lists a doubt. It lies at whichever site of one amorphous patch its own search chose, so a difference from another member can be that of their sites.", "r²SCAN+rVV10": -0.66, "HSE06-D3(BJ)": -0.6, "rev-vdW-DF2": -0.62, "RPBE": -0.51}, {"member": "N₂H₄", "note": "Its own record lists a doubt. It lies at whichever site of one amorphous patch its own search chose, so a difference from another member can be that of their sites.", "r²SCAN+rVV10": -0.13, "HSE06-D3(BJ)": -0.11, "rev-vdW-DF2": -0.13, "RPBE": 0.04}, {"member": "aniline", "note": "Its own record lists a doubt. In RPBE another of its products lies lower. It lies at whichever site of one amorphous patch its own search chose, so a difference from another member can be that of their sites.", "r²SCAN+rVV10": -0.42, "HSE06-D3(BJ)": -0.55, "rev-vdW-DF2": -0.41, "RPBE": 0.23}], "agreement": {"margin": 0.03, "all methods but RPBE": {"on_each_member's_sign": {"agree": 6, "disagree": 0}, "on_each_pair's_order": {"agree": 13, "disagree": 1, "too_close_to_tell": 1}}, "all methods": {"on_each_member's_sign": {"agree": 4, "disagree": 2}, "on_each_pair's_order": {"agree": 10, "disagree": 4, "too_close_to_tell": 1}}, "HSE06-D3(BJ) against r²SCAN+rVV10": {"on_each_member's_sign": {"agree": 6, "disagree": 0}, "on_each_pair's_order": {"agree": 13, "disagree": 1, "too_close_to_tell": 1}, "mean_difference": 0.005, "mean_absolute_difference_as_percent_of_the_mean_size": 18.3, "mean_absolute_difference_in_changes_between_members_as_percent_of_their_mean_size": 37.9}, "rev-vdW-DF2 against r²SCAN+rVV10": {"on_each_member's_sign": {"agree": 6, "disagree": 0}, "on_each_pair's_order": {"agree": 15, "disagree": 0}, "mean_difference": 0.0167, "mean_absolute_difference_as_percent_of_the_mean_size": 6.2, "mean_absolute_difference_in_changes_between_members_as_percent_of_their_mean_size": 12.6}, "RPBE against r²SCAN+rVV10": {"on_each_member's_sign": {"agree": 4, "disagree": 2}, "on_each_pair's_order": {"agree": 12, "disagree": 3}, "mean_difference": 0.24, "mean_absolute_difference_as_percent_of_the_mean_size": 49.8, "mean_absolute_difference_in_changes_between_members_as_percent_of_their_mean_size": 68.0}}}]}